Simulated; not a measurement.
{"formula": "SrTi2O5", "space_group": "Cmcm", "property": "Bader charges", "method": {"name": "r²SCAN, with Bader's analysis of the density", "program": "our DFT code", "known_error": "In our tests on over 100 crystals, our DFT code's and VASP's mean charges of an element differed by 0.01 e in the median, and by about 0.3 e at most, in perchlorates, where our DFT code's match a calculation with all the electrons."}, "notes": ["A Bader charge is not an oxidation state: in a salt it's usually smaller, and in an alloy it also counts how the atoms share the space.", "Our own script averages the atoms' charges, and gives any maximum of the density on a bond between two like atoms of a non-metal or metalloid to those atoms.", "The remaining notes are on the crystal's structure and ground state.", "The gap in r²SCAN is typically 20 to 30% too narrow, by our tests."], "caution": "The crystal's structure or ground state is in some doubt; see the notes after the results.", "values": {"mean_charges_e": {"Sr": 1.64, "Ti": 2.33, "O": -1.26}, "mean_basin_volumes_Å3": {"Sr": 16.0, "Ti": 7.0, "O": 13.5}}, "structure": {"cell": {"a": 3.873, "b": 10.052, "c": 10.027}, "sites": [["Sr", "4c", 0, 0.0734, 0.25], ["Ti", "8f", 0, 0.3614, 0.059], ["O", "4c", 0, 0.3181, 0.25], ["O", "8f", 0, 0.1734, 0.5327], ["O", "8f", 0, 0.4581, 0.6104]], "relaxed_in": "r²SCAN", "starting_structure": "a calculated one from the Alexandria database"}, "ground_state": {"method": "r²SCAN", "program": "our DFT code", "energy_above_hull_meV_per_atom": 65, "magnetic_order": "none"}, "notes_on_the_results": {"notes": ["The remaining notes are on the crystal's structure and ground state.", "Another structure of this formula, one built by analogy with a form of BaTi₂O₅, in space group C2, lies 53 meV per atom below the crystal."]}, "run_times": {"this_property": ["Our DFT code, r²SCAN single point with Bader charges (16 atoms, 192 k-points): 17 s on 4 vCPUs (AMD EPYC)."]}}